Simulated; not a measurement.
{"formula": "NiRh2Te4", "space_group": "C2/m", "property": "Bader charges", "method": {"name": "r²SCAN, with Bader's analysis of the density", "program": "our DFT code", "known_error": "In our tests on over 100 crystals, our DFT code's and VASP's mean charges of an element differed by 0.01 e in the median, and by about 0.3 e at most, in perchlorates, where our DFT code's match a calculation with all the electrons."}, "notes": ["Sites are numbered by element in the order of the structure's list, and are given only where an element's atoms differ by 0.05 e or more.", "A Bader charge is not an oxidation state: in a salt it's usually smaller, and in an alloy it also counts how the atoms share the space.", "Our own script averages the atoms' charges, and gives any maximum of the density on a bond between two like atoms of a non-metal or metalloid to those atoms.", "Electrons between the atoms, as in an electride, count as an atom's unless the density has a maximum there.", "The values leave out spin–orbit coupling.", "The remaining notes are on the crystal's structure and ground state.", "r²SCAN can give a metal moments that are too large, or that the real one lacks, and can choose the wrong order."], "values": {"mean_charges_e": {"Ni": 0.22, "Rh": -0.19, "Te": 0.04}, "charges_of_unlike_sites_e": {"Te1": 0.11, "Te2": -0.03}, "mean_basin_volumes_Å3": {"Ni": 12.3, "Rh": 17.5, "Te": 26.1}}, "structure": {"cell": {"a": 12.881, "b": 3.994, "c": 6.917, "beta": 121.46}, "sites": [["Ni", "2a", 0, 0, 0], ["Rh", "4i", 0.2571, 0, 0.2691], ["Te", "4i", 0.1229, 0, 0.4561], ["Te", "4i", 0.371, 0, 0.0323]], "relaxed_in": "r²SCAN", "starting_structure": "a calculated one from the Alexandria database"}, "ground_state": {"method": "r²SCAN", "program": "our DFT code", "energy_above_hull_meV_per_atom": 55, "magnetic_order": "antiferromagnetic"}, "notes_on_the_results": {"notes": ["The remaining notes are on the crystal's structure and ground state.", "The crystal lies 55 meV per atom above another structure of this formula, one built by analogy with a form of NiRh₂S₄, in space group Fd-3m."]}, "run_times": {"this_property": ["Our DFT code, r²SCAN single point with Bader charges (14 atoms, 320 k-points, spin-polarised): 54 s on 16 vCPUs (AMD EPYC)."]}}